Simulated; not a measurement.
{"formula": "Cr2Te2BrCl", "space_group": "Pmm2", "property": "relaxed structure and formation energy", "method": {"name": "r²SCAN+rVV10", "program": "dft", "known_error": "On layered crystals in our tests, it missed measured formation enthalpies by 0.08 eV per atom and volumes by 1.9% on average. Its competing phases and elements may have used any of our builds. Put on one zero, their energies agreed within 0.13 meV per atom in nine of ten, but about one magnetic run in fifty ended in another state."}, "notes": ["A learned potential took the relaxation's first steps, and DFT finished it. No distortion of lower symmetry was looked for, except any that an order of spins or orbitals brings, so the crystal may be unstable against one.", "The values with spin–orbit coupling rest on a further run, with no atom moved and the spins started along c. All the others leave it out.", "The hull is built from a list of measured and predicted phases of these elements, in the same method. Most of those were relaxed by a learned potential and then loosely by DFT, which in a few left the potential's cell as it was.", "In our tests the cohesive energies of 22 transition metals missed by 0.4 eV per atom on average, and a compound carries its elements' errors in proportion.", "The states at the Fermi level are averaged over about 0.1 eV.", "A label such as Cr1 counts that element's sites, in the structure's order.", "Our list of phases has no other structure of this formula, so none was compared.", "Without a U, r²SCAN+rVV10 can turn an insulating oxide or halide with moments into a metal.", "r²SCAN+rVV10 can give a metal moments that are too large, or that the real one lacks, and can choose the wrong order.", "r²SCAN's large moments on Cr made several metals' volumes over 5% too large in our tests."], "caution": "Some of these results are doubtful; see the notes after them.", "values": {"formation_energy_eV_per_atom": -0.814, "energy_above_hull_meV_per_atom": 36, "cohesive_energy_eV_per_atom": 3.36, "band_gap_eV": 0.0, "states_at_fermi_level_per_eV_per_atom": 0.19, "unenhanced_sommerfeld_coefficient_mJ_per_K2_per_mol_of_atoms": 0.45, "density_g_per_cm3": 5.16, "volume_Å3_per_atom": 25.44, "magnetic_order": "ferromagnetic", "kind_of_order_is_decided_in_this_method": false, "net_moment_μB_per_formula_unit": 6.16, "formation_energy_with_spin_orbit_eV_per_atom": -0.81, "band_gap_with_spin_orbit_eV": 0.0, "states_at_fermi_level_with_spin_orbit_per_eV_per_atom": 0.2, "dimensions_of_bonding": 2, "is_polar": true, "nearest_neighbours_Å": {"Cr–Cl": 2.41, "Cr–Br": 2.52, "Cr–Te": 2.7}, "neighbours": {"Cr1": "2 Cl at 2.41 Å (100° apart) and 4 Te (2 at 2.71 and 2 at 2.77 Å) [CrCl₂Te₄ octahedron, angles 84 to 100°]", "Cr2": "2 Br at 2.52 Å and 4 Te (2 at 2.70 and 2 at 2.77 Å) [CrBr₂Te₄ octahedron, angles 84 to 96°]", "Te1": "4 Cr (2 at 2.70 and 2 at 2.77 Å)", "Te2": "4 Cr (2 at 2.71 and 2 at 2.77 Å)", "Br": "2 Cr at 2.52 Å (94° apart)", "Cl": "2 Cr at 2.41 Å (100° apart)"}, "shortest_distances_of_other_pairs_Å": {"Cr–Cr": 3.68}, "lowest_mixture_of_other_formulas": [{"formula": "CrTeBr", "space_group": "P3m1", "share_of_atoms": 0.5, "formation_energy_eV_per_atom": -0.739, "structure_is_from": "Alexandria"}, {"formula": "Cr2Te3", "space_group": "P-31c", "share_of_atoms": 0.278, "formation_energy_eV_per_atom": -0.454, "structure_is_from": "the Materials Project"}, {"formula": "CrCl3", "space_group": "R-3", "share_of_atoms": 0.222, "formation_energy_eV_per_atom": -1.594, "structure_is_from": "the Materials Project"}], "energy_above_that_mixture_meV_per_atom": 36}, "structure": {"cell": {"a": 3.685, "b": 5.474, "c": 7.568}, "sites": [["Cr", "1a", 0, 0, 0], ["Cr", "1d", 0.5, 0.5, 0.317], ["Te", "1b", 0, 0.5, 0.0554], ["Te", "1c", 0.5, 0, 0.2635], ["Br", "1b", 0, 0.5, 0.5447], ["Cl", "1c", 0.5, 0, 0.7955]], "relaxed_in": "r²SCAN+rVV10", "before_relaxation": {"source": "a calculated one, made by putting other elements into a structure from the Materials Project or the Crystallography Open Database and relaxing it with the learned potential PET-OMat", "space_group": "Pmm2", "cell": {"a": 3.704, "b": 5.508, "c": 8.725}, "sites": [["Cr", "1a", 0, 0, 0], ["Cr", "1d", 0.5, 0.5, 0.2794], ["Te", "1b", 0, 0.5, 0.0535], ["Te", "1c", 0.5, 0, 0.2263], ["Br", "1b", 0, 0.5, 0.4787], ["Cl", "1c", 0.5, 0, 0.8224]]}}, "notes_on_the_results": {"notes": ["The crystal's relaxation moved far from the starting structure.", "Through its 4 Te and 2 Cl, Cr1 shares edges with 6 Cr, and corners with 2 Cr (Cr–Te–Cr 163°). Through its 4 Te and 2 Br, Cr2 shares edges with 6 Cr, and corners with 2 Cr (Cr–Te–Cr 163°).", "The strongest bonds, judged by their lengths, form layers, and the shortest contact between those is Br–Cl at 3.81 Å.", "The formation energy is relative to antiferromagnetic bcc Cr, trigonal Te, solid Br₂ and Cl₂ molecules.", "The magnetic order is undecided, since the lowest states are too close to rank with confidence.", "Its electrons could fill whole bands, but these overlap the next by at least 0.71 eV."]}, "run_times": {"relaxation_and_ground_state": ["r²SCAN+rVV10 single point, 12 runs (6 atoms, spin-polarised): from 17 s (210 k-points, light settings) to 47 s (384 k-points, light settings) on 4 vCPUs, summing to 4.7 min.", "r²SCAN+rVV10 single point, 10 runs (spin-polarised, light settings): from 7 s (12 atoms, 120 k-points) to 36 s (24 atoms, 64 k-points) on 16 vCPUs, summing to 2.2 min.", "r²SCAN+rVV10 relaxation, 5 runs (spin-polarised): from 13 s (6 atoms, 240 k-points, 5 steps) to 22 s (6 atoms, 560 k-points, 5 steps) on 16 vCPUs (AMD EPYC), summing to 91 s.", "r²SCAN+rVV10 single point with band energies (6 atoms, 560 k-points, bands at 270 k-points, spin-polarised): 16 s on 16 vCPUs (AMD EPYC).", "r²SCAN+rVV10 single point with density of states (6 atoms, 128 k-points, 1,024-point k-mesh for the density of states, spin-polarised): 20 s on 16 vCPUs (Intel Xeon).", "r²SCAN+rVV10+SOC single point with density of states (6 atoms, 128 k-points, 1,024-point k-mesh for the density of states): 36 s on 16 vCPUs (Intel Xeon).", "Together these used 98 vCPU-minutes."]}}